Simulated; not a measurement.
{"formula": "BaGeSi3O9", "space_group": "P-6c2", "property": "band gap", "method": {"name": "HSE06, without phonons or spin–orbit coupling, but for the values that name the coupling", "program": "dft"}, "structure": {"cell": {"a": 6.599, "c": 9.572}, "sites": [["Ba", "2a", 0, 0, 0], ["Ge", "2c", "1/3", "2/3", 0], ["Si", "6k", 0.4529, 0.039, 0.25], ["O", "6k", 0.4075, 0.2635, 0.25], ["O", "12l", 0.1013, 0.4281, 0.1097]], "relaxed_in": "r²SCAN", "starting_structure": "a calculated one from the Materials Cloud three-dimensional crystals database, as copied in the data set Massive Atomic Diversity"}, "values": {"band_gap_eV": 6.0, "gap_type": "indirect", "valence_top_at": "M", "conduction_bottom_at": "Γ", "least_direct_gap_eV": 6.22, "least_direct_gap_at": "Γ", "band_gap_with_spin_orbit_eV": 6.0}, "ground_state": {"method": "r²SCAN", "program": "dft", "energy_above_hull_meV_per_atom": 0, "band_gap_eV": 4.84, "magnetic_order": "none"}, "notes_on_the_results": {"notes": ["Spin–orbit coupling doesn't change the gap in r²SCAN on this structure, and so is taken not to change HSE06's."], "on_the_method": {"known_error": "In our tests on crystals other than halides to which it gave 4 to 6 eV, HSE06 missed 14 measured band gaps by 0.4 eV on average, nearly always too narrow, and 28 edges of absorption by as much, either way."}}, "run_times": {"this_property": ["HSE06 single point with band energies (28 atoms, 18 k-points, bands at 1 k-point): 33 s on 16 vCPUs (AMD EPYC).", "r²SCAN+SOC single point with band energies (28 atoms, 48 k-points, with a search for the band edges): 5.4 min on 16 vCPUs (AMD EPYC).", "Together these used 95 vCPU-minutes.", "Of these, the runs added for a study of the band edges with spin–orbit coupling used 86 vCPU-minutes."]}}